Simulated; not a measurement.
{"material": "amorphous SiO₂/largely crystalline HfO₂ with an oxide layer of 75% V and 25% Ta", "family": "dipole layers between amorphous silica and largely crystalline hafnia", "design": {"dopant": "Ta", "codopant": "V", "share": 75}, "added_cations_1e14_per_cm2": {"Ta": 1.81, "V": 5.44}, "method": "Learned potentials made this structure. NEP89 quenched the two films, and PET-MAD relaxed them, and then, with every mass set to 25 u, melted the middle of the stack at 5000 K, held it at 3200 K for 4.5 ps, cooled it to 1400 K in 9 ps and then to 100 K, and relaxed it. r²SCAN at 500 eV (PAW, Γ point, dipole correction) then relaxed it for up to 12 steps, towards 0.12 eV/Å. Atoms tagged 0 stayed where the potentials put them, and those tagged 2 moved as one body. The undoped stacks' and crystalline oxides' values were calculated beforehand in the DFT code, with the same PAW files. A threshold shift is the vacuum step of a blank, which is the same stack with a layer of HfO₂, less this stack's.", "check_against_measurements": "This method missed its check: for six elements, differences between mean shifts were 0.32 V off, where 0.25 was allowed and predicting no change gives 0.44. That supports a large change's direction, and not its size. The other quantities are unchecked. No measured shift was compared for V.", "limits": "There is no silicon channel, gate metal or fixed charge, and the layer was put at the interface by hand. The potentials have no explicit long-range electrostatics. PET-MAD's energies favour large dipoles more than r²SCAN's do, so it probably exaggerates differences between layers. The slab's free faces can set its gap. The melt's height is fixed by an assumed volume for each oxide, which the added thickness mostly repeats.", "note": "This is one small glass. Its step scatters from glass to glass by 0.6 to 1.2 V, depending on the layer, so only the mean of many is a prediction. A state's shares are as the DFT code divides it among the atoms, and another division would give other shares.", "zero_of_the_shifts": "The blank only adds HfO₂ to HfO₂, which should shift nothing, yet its vacuum step lies 0.26 ± 0.05 V from that of the stack with no layer, for an unknown cause. So the zero of these shifts is unsure by about that much, and those from the blank were mostly more negative than the measured ones.", "threshold_shift_of_all_cells_V": {"mean": -0.383, "standard_error": 0.068, "cells": 124, "mean_from_the_stack_with_no_layer": -0.123}, "r2SCAN": {"vacuum_step_hafnia_less_silica_eV": -0.579, "slab_gap_eV": 2.255, "highest_filled_state_shares": {"O": 0.95, "Si": 0.0, "Hf": 0.05, "Ta": 0.0, "V": 0.0}, "lowest_empty_state_shares": {"O": 0.24, "Si": 0.01, "Hf": 0.02, "Ta": 0.01, "V": 0.73}, "threshold_shift_V": -0.195, "largest_force_left_eV_per_angstrom": 0.091, "dopants": {"Ta": {"effective_coordination_number": 5.4, "oxygen_bond_angstrom": 1.963, "share_of_its_oxygens_on_Si": 0.27, "share_of_its_oxygens_on_Hf": 0.36}, "V": {"effective_coordination_number": 3.76, "oxygen_bond_angstrom": 1.71, "share_of_its_oxygens_on_Si": 0.25, "share_of_its_oxygens_on_Hf": 0.5}}, "Si_O_Si_bridges": 43, "oxygens_on_one_Si": 10, "O_O_bonds": 0}, "structure_from_the_learned_potentials": {"cell_angstrom": [10.5, 10.5, 30.0], "elements": "O O O O O O Si O O O O Si O Si O O O O O O Si Si O O O Si O O Si Si O O Si O O O Si Si O O O Si O Si O Si O O O O O Si Si Si O O Si Si O Si O Si O Si O O O Si O O O Si O O O Hf O O O Hf Hf Hf O O O Hf Hf O O O O O O O O O O O Hf O O Hf O Hf O Hf O O Hf Hf O O Hf O O Hf Hf Hf O O O O O Hf Hf Hf O O O O O O Hf O O O Hf Hf O O Hf Hf O O O O O Ta O O O O O O Ta O O O O O O O O V V V V V O O O V", "tags": "1000110101101101010001000110101111010011010010111001100011011011001000101211222212112122121222211111122121122121211221122221211112122112111222121111111111111111111111111111", "positions_angstrom": [[10.297, 5.154, 13.079], [0.661, 9.747, 8.288], [6.392, 0.08, 6.023], [7.056, 6.276, 7.913], [9.409, 1.403, 11.959], [6.449, 4.341, 9.642], [3.548, 4.322, 8.535], [0.813, 0.706, 10.372], [1.014, 5.761, 5.665], [2.586, 9.655, 11.204], [0.312, 1.36, 21.109], [2.032, 4.522, 5.964], [4.767, 5.06, 14.191], [6.649, 9.402, 10.041], [0.21, 8.219, 6.17], [8.781, 2.246, 9.592], [8.786, 9.761, 7.013], [3.945, 5.306, 9.77], [6.623, 9.384, 8.437], [3.448, 2.837, 9.182], [7.683, 5.137, 8.844], [4.052, 10.001, 11.726], [4.848, 4.446, 7.566], [6.923, 8.059, 6.088], [3.56, 4.6, 5.312], [0.643, 6.798, 9.537], [4.688, 3.945, 11.854], [0.083, 6.417, 8.076], [1.688, 9.943, 9.73], [8.781, 2.547, 8.037], [7.533, 8.177, 10.576], [2.401, 4.929, 12.665], [5.516, 9.784, 14.28], [4.303, 9.412, 13.246], [0.452, 0.403, 5.91], [2.234, 3.488, 16.548], [10.4, 6.648, 6.466], [6.131, 1.59, 6.59], [0.794, 5.663, 10.615], [8.36, 6.781, 12.6], [1.228, 3.154, 5.515], [0.93, 4.732, 12.004], [7.602, 1.926, 7.15], [0.953, 1.858, 6.476], [1.25, 8.17, 9.938], [5.069, 4.354, 5.959], [8.469, 5.851, 10.098], [5.191, 9.403, 10.707], [7.063, 2.419, 11.559], [2.431, 1.623, 7.086], [10.278, 2.245, 7.53], [0.484, 1.65, 11.623], [8.22, 1.513, 10.888], [3.51, 1.493, 8.278], [5.62, 2.829, 5.638], [5.017, 1.381, 7.744], [7.584, 6.723, 11.21], [5.289, 4.905, 10.67], [8.871, 6.285, 5.98], [3.762, 4.198, 13.222], [0.752, 3.242, 11.391], [7.275, 6.494, 6.321], [6.057, 6.166, 11.351], [9.019, 5.905, 13.808], [2.263, 4.556, 7.576], [8.531, 4.134, 7.905], [7.533, 0.165, 10.45], [10.399, 9.663, 6.842], [6.222, 5.468, 5.566], [3.064, 0.186, 9.087], [4.026, 7.284, 16.797], [7.186, 9.444, 6.902], [5.9, 8.456, 15.105], [3.968, 10.15, 24.676], [9.617, 9.506, 19.673], [0.988, 0.337, 17.576], [9.205, 2.504, 22.674], [7.464, 7.71, 24.63], [7.47, 10.153, 24.678], [5.716, 3.752, 24.258], [5.399, 2.997, 20.463], [7.467, 1.093, 23.153], [5.593, 1.514, 19.112], [8.034, 1.132, 20.692], [3.966, 2.458, 24.625], [9.156, 2.634, 16.945], [3.971, 6.338, 23.152], [9.218, 10.474, 22.864], [10.241, 9.452, 16.951], [3.965, 4.901, 24.684], [0.43, 6.626, 20.999], [2.211, 2.498, 22.673], [0.471, 4.897, 24.688], [9.212, 7.752, 22.672], [5.72, 10.475, 22.861], [7.481, 3.746, 20.795], [6.365, 5.857, 16.4], [4.27, 9.157, 20.327], [2.056, 2.302, 20.627], [7.512, 6.572, 20.976], [7.254, 2.916, 16.376], [5.72, 9.003, 24.25], [5.713, 2.501, 22.67], [2.157, 5.511, 20.367], [7.466, 4.902, 24.688], [9.428, 2.807, 20.505], [9.979, 4.248, 16.258], [0.461, 2.455, 24.628], [9.214, 3.752, 24.262], [5.464, 7.698, 20.557], [5.719, 5.222, 22.868], [3.935, 1.364, 20.993], [7.467, 6.341, 23.158], [6.106, 6.982, 18.776], [1.168, 7.036, 16.81], [2.221, 9.0, 24.251], [0.471, 6.335, 23.156], [4.012, 0.137, 19.095], [2.121, 0.879, 19.206], [2.227, 7.747, 22.666], [7.46, 2.459, 24.631], [3.974, 7.708, 24.624], [9.219, 5.225, 22.876], [9.283, 7.664, 20.501], [3.967, 1.089, 23.15], [10.464, 5.587, 17.582], [1.931, 0.887, 15.791], [8.919, 3.933, 18.686], [7.766, 0.661, 17.934], [0.476, 7.706, 24.622], [5.32, 0.466, 15.353], [2.219, 5.22, 22.866], [9.218, 9.004, 24.256], [0.669, 3.864, 20.771], [1.394, 4.929, 18.631], [0.469, 10.147, 24.681], [7.393, 5.199, 19.341], [5.899, 1.411, 16.998], [3.426, 3.838, 20.42], [2.216, 10.472, 22.862], [0.466, 1.087, 23.155], [2.217, 3.751, 24.258], [5.724, 4.278, 19.019], [5.72, 7.75, 22.666], [6.018, 2.716, 13.925], [3.839, 1.356, 17.301], [7.15, 9.156, 20.135], [6.243, 4.428, 15.275], [4.431, 1.123, 11.938], [0.427, 9.588, 14.364], [3.309, 2.913, 14.13], [9.91, 1.414, 15.49], [9.452, 6.919, 15.015], [10.263, 1.739, 18.417], [5.935, 7.89, 16.978], [8.384, 9.567, 14.893], [2.592, 7.126, 19.132], [2.53, 9.414, 17.791], [7.869, 8.126, 16.952], [5.424, 9.566, 17.734], [4.049, 6.349, 21.065], [4.906, 3.219, 16.232], [1.229, 1.319, 13.024], [3.261, 2.48, 15.924], [2.563, 7.684, 17.569], [0.674, 0.656, 14.543], [5.958, 1.666, 12.671], [9.148, 8.569, 15.836], [6.549, 0.121, 13.207], [9.128, 6.533, 18.842], [7.856, 4.856, 14.276], [8.105, 10.39, 19.493]]}, "structure_after_r2SCAN": {"cell_angstrom": [10.5, 10.5, 30.0], "elements": "O O O O O O Si O O O O Si O Si O O O O O O Si Si O O O Si O O Si Si O O Si O O O Si Si O O O Si O Si O Si O O O O O Si Si Si O O Si Si O Si O Si O Si O O O Si O O O Si O O O Hf O O O Hf Hf Hf O O O Hf Hf O O O O O O O O O O O Hf O O Hf O Hf O Hf O O Hf Hf O O Hf O O Hf Hf Hf O O O O O Hf Hf Hf O O O O O O Hf O O O Hf Hf O O Hf Hf O O O O O Ta O O O O O O Ta O O O O O O O O V V V V V O O O V", "tags": "1000110101101101010001000110101111010011010010111001100011011011001000101211222212112122121222211111122121122121211221122221211112122112111222121111111111111111111111111111", "positions_angstrom": [[10.272, 5.024, 13.04], [0.661, 9.747, 8.288], [6.392, 0.08, 6.023], [7.056, 6.276, 7.913], [9.4, 1.427, 11.957], [6.45, 4.331, 9.625], [3.548, 4.322, 8.535], [0.773, 0.674, 10.336], [1.014, 5.761, 5.665], [2.565, 9.575, 11.136], [0.194, 1.171, 20.828], [2.032, 4.522, 5.964], [4.743, 4.944, 14.134], [6.68, 9.362, 10.035], [0.21, 8.219, 6.17], [8.787, 2.233, 9.587], [8.786, 9.761, 7.013], [3.953, 5.314, 9.762], [6.623, 9.384, 8.437], [3.448, 2.837, 9.182], [7.683, 5.137, 8.844], [4.03, 9.909, 11.647], [4.848, 4.446, 7.566], [6.923, 8.059, 6.088], [3.56, 4.6, 5.312], [0.579, 6.789, 9.556], [4.661, 3.873, 11.793], [0.083, 6.417, 8.076], [1.662, 9.926, 9.706], [8.781, 2.547, 8.037], [7.51, 8.118, 10.599], [2.386, 4.874, 12.62], [5.552, 9.595, 14.108], [4.274, 9.28, 13.14], [0.452, 0.403, 5.91], [2.073, 2.985, 16.54], [10.4, 6.648, 6.466], [6.131, 1.59, 6.59], [0.782, 5.648, 10.612], [8.372, 6.704, 12.622], [1.228, 3.154, 5.515], [0.921, 4.68, 11.961], [7.602, 1.926, 7.15], [0.953, 1.858, 6.476], [1.099, 8.183, 9.96], [5.069, 4.354, 5.959], [8.475, 5.83, 10.104], [5.195, 9.376, 10.632], [6.999, 2.334, 11.464], [2.431, 1.623, 7.086], [10.278, 2.245, 7.53], [0.47, 1.642, 11.563], [8.226, 1.473, 10.863], [3.51, 1.493, 8.278], [5.62, 2.829, 5.638], [5.017, 1.381, 7.744], [7.581, 6.669, 11.239], [5.285, 4.871, 10.658], [8.871, 6.285, 5.98], [3.729, 4.105, 13.159], [0.754, 3.215, 11.296], [7.275, 6.494, 6.321], [6.062, 6.1, 11.387], [8.967, 5.701, 13.768], [2.263, 4.556, 7.576], [8.531, 4.134, 7.905], [7.632, 0.082, 10.427], [10.399, 9.663, 6.842], [6.222, 5.468, 5.566], [3.064, 0.186, 9.087], [3.966, 7.19, 16.379], [7.186, 9.444, 6.902], [5.973, 8.242, 14.854], [3.825, 9.959, 24.387], [9.549, 9.324, 19.417], [0.839, 0.216, 17.3], [9.061, 2.312, 22.386], [7.321, 7.519, 24.342], [7.327, 9.961, 24.39], [5.572, 3.56, 23.97], [5.254, 2.844, 20.188], [7.324, 0.901, 22.865], [5.51, 1.321, 18.897], [7.908, 0.905, 20.44], [3.822, 2.266, 24.337], [9.13, 2.49, 16.745], [3.827, 6.146, 22.864], [9.074, 10.282, 22.576], [10.233, 9.152, 16.764], [3.821, 4.709, 24.395], [0.292, 6.448, 20.698], [2.067, 2.306, 22.385], [0.327, 4.706, 24.4], [9.069, 7.56, 22.384], [5.576, 10.283, 22.573], [7.338, 3.538, 20.449], [6.465, 5.651, 16.326], [4.142, 8.988, 20.108], [1.91, 2.147, 20.344], [7.367, 6.344, 20.678], [7.24, 2.705, 16.133], [5.576, 8.811, 23.962], [5.57, 2.309, 22.382], [2.003, 5.352, 20.036], [7.322, 4.711, 24.399], [9.304, 2.608, 20.205], [9.98, 4.017, 15.943], [0.317, 2.264, 24.34], [9.071, 3.561, 23.974], [5.307, 7.5, 20.297], [5.576, 5.03, 22.58], [3.785, 1.192, 20.704], [7.324, 6.149, 22.87], [5.942, 6.801, 18.51], [1.152, 6.851, 16.516], [2.078, 8.808, 23.963], [0.328, 6.143, 22.867], [3.881, -0.037, 18.884], [2.031, 0.823, 18.84], [2.083, 7.555, 22.378], [7.316, 2.268, 24.343], [3.831, 7.517, 24.335], [9.075, 5.034, 22.588], [9.127, 7.468, 20.209], [3.824, 0.897, 22.862], [10.286, 5.479, 17.202], [2.106, 0.504, 15.495], [8.803, 3.802, 18.351], [7.696, 0.437, 17.687], [0.332, 7.514, 24.334], [5.403, 0.264, 15.193], [2.076, 5.028, 22.577], [9.075, 8.812, 23.968], [0.518, 3.686, 20.445], [1.173, 4.854, 18.316], [0.325, 9.955, 24.393], [7.238, 5.03, 19.003], [5.906, 1.236, 16.832], [3.266, 3.679, 20.112], [2.072, 10.28, 22.574], [0.323, 0.896, 22.867], [2.073, 3.56, 23.97], [5.556, 4.107, 18.73], [5.577, 7.558, 22.378], [5.928, 2.552, 13.819], [3.854, 1.089, 17.05], [7.109, 8.898, 19.888], [6.202, 4.252, 15.18], [4.36, 1.038, 11.863], [0.55, 9.387, 14.037], [3.246, 2.824, 14.041], [10.172, 1.091, 15.627], [9.347, 6.615, 15.088], [10.072, 1.551, 18.297], [5.828, 7.737, 16.771], [8.498, 9.362, 14.638], [2.661, 6.858, 18.745], [2.373, 9.246, 17.589], [7.748, 8.135, 16.828], [5.306, 9.359, 17.544], [3.907, 6.165, 20.789], [4.853, 3.061, 16.119], [1.262, 1.294, 12.925], [3.236, 2.219, 15.794], [2.52, 7.538, 17.24], [0.796, 0.42, 14.356], [5.905, 1.537, 12.553], [9.058, 8.37, 15.731], [6.523, -0.026, 13.01], [8.974, 6.396, 18.521], [7.784, 4.638, 14.098], [8.033, 10.171, 19.252]]}, "run_times": ["melt and quench of 2 cells with the learned potential PET-MAD, 64 runs (172 atoms): 4,335 to 5,712 s each on 4 vCPUs (AMD EPYC).", "r²SCAN relaxation, 128 runs (172 atoms): 114 to 1,247 s each on 16 vCPUs (AMD EPYC, Intel Xeon).", "HSE06 single point, 4 runs (172 atoms): 740 to 2,369 s each on 16 vCPUs (AMD EPYC, Intel Xeon)."]}